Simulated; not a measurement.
{"formula": "Fe5Al3", "space_group": "Im-3m", "property": "plasma frequency and Fermi velocity", "method": {"name": "r²SCAN", "program": "The DFT code and BoltzTraP2 26.3.1", "known_error": "In our tests on 28 metals, its plasma frequencies missed the measured ones by 13% in the median and were mostly too high, most of all in the magnets Fe and FeSn, at 1.7 and 2.6 times the measured."}, "notes": ["BoltzTraP2 interpolated the bands from 195 irreducible k-points. The sums over the Fermi surface are at 300 K, without spin–orbit coupling. The plasma frequency is Drude's, unscreened. All electrons are taken to have one mean free path λ, which isn't calculated. Correlations that make electrons heavier are left out.", "These are the figures of the magnetic order that is given, and can change much with that order.", "The remaining notes are on the crystal's structure and ground state.", "r²SCAN puts the magnetic metals Cr, Fe and Co too low in energy beside many of their compounds, so one that has been made can seem unstable, most of all where that element is among its competing phases.", "r²SCAN can give a metal moments that are too large, or that the real one lacks, and can choose the wrong order."], "caution": "The crystal's structure or ground state is in some doubt; see the notes after the results.", "structure": {"cell": {"a": 5.845}, "sites": [["Fe", "2a", 0, 0, 0], ["Fe", "8c", 0.25, 0.25, 0.25], ["Al", "6b", 0, 0.5, 0.5]], "relaxed_in": "r²SCAN", "starting_structure": "a calculated one from the Alexandria database"}, "values": {"plasma_frequency_eV": 5.03, "rms_fermi_velocity_1e5_m_per_s": 3.81, "resistivity_times_mean_free_path_1e-16_ohm_m2": 9.58, "spin_polarisation_of_current_percent": 56}, "ground_state": {"method": "r²SCAN", "program": "dft", "energy_above_hull_meV_per_atom": 101, "magnetic_order": "ferromagnetic"}, "notes_on_the_results": {"notes": ["The mean plasma frequency is 4.44 eV for the majority spin and 2.36 eV for the minority spin, which add in squares. In these sums the two spins have 0.20 and 0.63 states per eV and atom, with root-mean-square velocities of 6.84 and 2.06 × 10⁵ m/s. With one relaxation time, the current's spin polarisation is 56%, in favour of the majority spin.", "The remaining notes are on the crystal's structure and ground state.", "Another structure of this formula, one built by analogy with a form of Ni₅Al₃, in space group Cmmm, lies 52 meV per atom below the crystal."]}, "run_times": {"this_property": ["r²SCAN single point with band energies, 2 runs (8 atoms, 10×10×10 k-mesh, spin-polarised): 11 s (bands at 35 k-points) and 20 s (bands at 84 k-points) on 4 vCPUs (AMD EPYC).", "r²SCAN single point with band energies, 3 runs (8 atoms, 10×10×10 k-mesh, spin-polarised): from 10 s to 13 s (both of those: bands at 320 k-points) on 16 vCPUs (AMD EPYC), summing to 34 s.", "BoltzTraP2, band interpolation and Boltzmann transport, 3 runs (8 atoms): from 18 s (11 bands, 35 irreducible k-points) to 25 s (12 bands, 195 irreducible k-points) on 4 vCPUs (AMD EPYC), summing to 62 s.", "Together these used 15 vCPU-minutes."]}}